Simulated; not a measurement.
{"material": "amorphous SiO₂/largely crystalline HfO₂ with an oxide layer of 75% Ba and 25% Dy", "family": "dipole layers between amorphous silica and largely crystalline hafnia", "design": {"dopant": "Ba", "codopant": "Dy", "share": 25}, "added_cations_1e14_per_cm2": {"Ba": 5.44, "Dy": 1.81}, "method": "Learned potentials made this structure. NEP89 quenched the two films, and PET-MAD relaxed them, and then, with every mass set to 25 u, melted the middle of the stack at 5000 K, held it at 3200 K for 4.5 ps, cooled it to 1400 K in 9 ps and then to 100 K, and relaxed it. r²SCAN in our DFT code at 500 eV (PAW, Γ point, dipole correction) then relaxed it for up to 12 steps, towards 0.12 eV/Å. Atoms tagged 0 stayed where the potentials put them, and those tagged 2 moved as one body. The undoped stacks' and crystalline oxides' values were calculated beforehand in our DFT code, with the same PAW files. A threshold shift is the vacuum step of a blank, which is the same stack with a layer of HfO₂, less this stack's. The learned potential is poor for open 4f shells, so it melted Y in place of Dy, and only the DFT relaxation tells the two apart. There Dy is trivalent, with its 4f electrons held in the core, so their levels are left out of the gap.", "check_against_measurements": "This method missed its check: for six elements, differences between mean shifts were 0.32 V off, where 0.25 was allowed and predicting no change gives 0.44. That supports a large change's direction, and not its size. The other quantities are unchecked. No measured shift was compared for Ba. Measured with Dy alone, in other stacks: about −0.25 V from a 1 nm cap, of which an unknown share reached the interface (Van Elshocht et al., Journal of Vacuum Science and Technology B 27, 209, 2009).", "limits": "There is no silicon channel, gate metal or fixed charge, and the layer was put at the interface by hand. The potentials have no explicit long-range electrostatics. PET-MAD's energies favour large dipoles more than r²SCAN's do, so it probably exaggerates differences between layers. The slab's free faces can set its gap. The melt's height is fixed by an assumed volume for each oxide, which the added thickness mostly repeats.", "note": "This is one small glass. Its step scatters from glass to glass by 0.6 to 1.2 V, depending on the layer, so only the mean of many is a prediction. A state's shares are as our DFT code divides it among the atoms, and another division would give other shares.", "caution": "Some of these results are doubtful; see the notes after them.", "zero_of_the_shifts": "The blank only adds HfO₂ to HfO₂, which should shift nothing, yet its vacuum step lies 0.26 ± 0.05 V from that of the stack with no layer, for an unknown cause. So the zero of these shifts is unsure by about that much, and those from the blank were mostly more negative than the measured ones.", "threshold_shift_of_all_cells_V": {"mean": -1.202, "standard_error": 0.08, "cells": 128, "mean_from_the_stack_with_no_layer": -0.937}, "r2SCAN": {"vacuum_step_hafnia_less_silica_eV": -1.375, "slab_gap_eV": 3.129, "highest_filled_state_shares": {"Si": 0.02, "O": 0.94, "Hf": 0.0, "Dy": 0.0, "Ba": 0.04}, "lowest_empty_state_shares": {"Si": 0.0, "O": 0.39, "Hf": 0.6, "Dy": 0.0, "Ba": 0.0}, "threshold_shift_V": -1.027, "largest_force_left_eV_per_angstrom": 0.587, "dopants": {"Ba": {"effective_coordination_number": 5.81, "oxygen_bond_angstrom": 2.689, "share_of_its_oxygens_on_Si": 0.81, "share_of_its_oxygens_on_Hf": 0.26}, "Dy": {"effective_coordination_number": 5.32, "oxygen_bond_angstrom": 2.281, "share_of_its_oxygens_on_Si": 0.67, "share_of_its_oxygens_on_Hf": 0.75}}, "Si_O_Si_bridges": 37, "oxygens_on_one_Si": 22, "O_O_bonds": 0}, "structure_from_the_learned_potentials": {"cell_angstrom": [10.5, 10.5, 30.0], "elements": "Si O O O O O Si Si Si O O Si O O O O Si O Si O O Si Si O O O Si O O Si O O Si Si O Si O Si O O Si Si Si O O O O O Si O O O O O O O O O Si O O O Si O Si O Si O O O Si O Hf Hf Hf O O O O O O O O O O O O Hf Hf Hf O O Hf Hf Hf O Hf Hf O Hf Hf O O O O O Hf O O O Hf Hf O Hf O O O Hf O Hf O O O O O O O O Hf O O O O O O Hf Hf Hf O Hf O O O O O O O Dy Ba O Ba Ba O Ba Ba O O O Dy O Ba", "tags": "11100010111010010101100000010100011110001100100101010010101101101001010122221122211221111112112221212121112211112111221221111222221221212221112211111111111111111", "positions_angstrom": [[8.285, 6.232, 11.569], [8.904, 5.675, 10.104], [6.972, 1.265, 10.217], [1.648, 9.165, 5.836], [3.771, 7.743, 5.458], [7.476, 1.032, 6.099], [10.232, 0.885, 15.972], [8.667, 5.42, 8.512], [7.134, 3.68, 12.69], [9.57, 0.07, 14.792], [4.654, 1.69, 11.362], [5.131, 8.196, 6.245], [4.638, 7.982, 12.283], [7.151, 5.95, 8.392], [3.136, 3.356, 7.401], [9.365, 7.27, 12.221], [9.757, 3.975, 6.49], [6.257, 3.869, 14.014], [4.71, 3.02, 7.373], [2.024, 4.24, 9.613], [2.269, 3.448, 12.202], [0.182, 9.459, 6.452], [2.316, 7.725, 6.154], [6.136, 0.165, 8.121], [9.752, 8.157, 6.114], [8.655, 4.036, 7.678], [6.038, 0.501, 6.561], [3.528, 3.142, 14.562], [9.465, 2.635, 5.684], [2.103, 4.687, 11.194], [4.958, 1.707, 6.435], [1.26, 6.576, 5.735], [10.224, 6.617, 6.3], [3.349, 7.276, 11.63], [5.161, 2.057, 16.308], [5.748, 2.364, 10.413], [8.309, 9.519, 9.573], [5.891, 5.716, 7.403], [1.317, 1.88, 8.703], [0.708, 3.971, 7.207], [6.901, 10.258, 9.533], [4.123, 3.255, 16.079], [0.189, 0.71, 8.862], [9.818, 6.382, 7.871], [6.828, 9.338, 12.948], [0.458, 9.828, 8.028], [9.933, 0.17, 5.736], [6.389, 3.666, 11.182], [9.016, 1.282, 6.452], [3.397, 5.662, 11.488], [6.062, 6.858, 6.229], [0.302, 0.238, 10.369], [9.345, 1.273, 8.073], [4.539, 5.926, 8.295], [3.311, 7.777, 10.041], [2.402, 7.455, 7.764], [6.92, 7.07, 11.36], [9.585, 5.311, 5.562], [2.098, 2.916, 13.754], [0.788, 5.504, 11.525], [4.741, 8.423, 7.816], [5.502, 8.846, 16.406], [6.15, 8.464, 11.798], [5.104, 2.772, 8.918], [4.349, 8.722, 17.445], [5.697, 9.625, 5.739], [1.774, 3.389, 8.272], [2.01, 7.838, 12.352], [5.662, 4.224, 6.803], [7.844, 2.254, 12.899], [3.788, 7.325, 8.571], [5.843, 9.354, 10.444], [4.374, 4.536, 24.102], [7.874, 9.788, 24.12], [6.123, 1.871, 23.005], [7.874, 0.756, 22.728], [5.047, 4.723, 19.493], [9.662, 2.047, 20.838], [6.125, 8.494, 24.49], [4.374, 3.283, 22.517], [7.877, 8.538, 22.535], [9.512, 9.777, 20.543], [2.804, 9.077, 16.948], [6.121, 5.683, 24.535], [6.12, 0.437, 24.541], [6.17, 2.281, 20.84], [9.57, 7.278, 20.854], [3.718, 5.335, 18.136], [4.561, 8.414, 20.402], [9.4, 5.989, 19.038], [6.043, 9.892, 20.737], [4.374, 0.755, 22.72], [0.747, 3.495, 16.624], [0.949, 3.315, 20.367], [4.373, 9.79, 24.117], [0.873, 0.757, 22.721], [0.873, 4.537, 24.108], [8.06, 3.392, 20.362], [4.376, 8.535, 22.534], [6.126, 0.783, 19.321], [7.872, 4.536, 24.106], [9.865, 4.576, 20.469], [2.623, 0.44, 24.538], [1.81, 1.373, 13.527], [2.649, 7.771, 20.821], [4.394, 1.831, 18.999], [2.625, 7.126, 23.015], [9.62, 3.244, 24.481], [2.816, 3.283, 17.143], [0.627, 2.322, 18.629], [4.238, 3.23, 20.403], [0.765, 8.597, 20.393], [9.626, 8.496, 24.491], [7.831, 8.583, 20.283], [2.495, 4.431, 19.653], [7.683, 10.051, 18.773], [7.874, 6.011, 22.722], [9.623, 1.874, 23.009], [0.141, 7.51, 15.357], [9.625, 7.127, 23.016], [2.625, 5.684, 24.535], [2.532, 2.118, 20.932], [4.499, 9.8, 18.732], [0.5, 7.488, 18.683], [1.244, 10.247, 19.41], [2.625, 3.244, 24.473], [0.869, 3.284, 22.524], [9.624, 0.439, 24.542], [2.624, 1.873, 23.004], [7.873, 3.284, 22.52], [7.792, 4.766, 19.017], [9.623, 5.684, 24.536], [0.875, 6.009, 22.721], [9.934, 10.435, 17.304], [0.874, 8.534, 22.534], [9.578, 0.687, 19.125], [0.873, 9.791, 24.116], [6.124, 7.126, 23.014], [6.122, 3.242, 24.475], [1.319, 7.656, 16.876], [6.135, 7.328, 20.853], [7.88, 1.991, 18.912], [4.375, 6.009, 22.717], [2.624, 8.496, 24.488], [4.795, 4.678, 16.573], [1.072, 3.93, 14.619], [8.124, 7.471, 18.635], [2.518, 0.902, 18.044], [9.009, 0.254, 12.302], [9.578, 2.4, 16.206], [5.543, 1.172, 13.848], [2.666, 0.308, 11.485], [1.304, 1.338, 16.215], [8.043, 8.8, 16.158], [7.355, 3.843, 16.373], [2.295, 6.032, 16.842], [10.183, 4.98, 17.44], [8.192, 4.966, 12.562], [0.508, 6.506, 13.399], [4.274, 7.356, 18.438], [0.063, 7.99, 9.989]]}, "structure_after_r2SCAN": {"cell_angstrom": [10.5, 10.5, 30.0], "elements": "Si O O O O O Si Si Si O O Si O O O O Si O Si O O Si Si O O O Si O O Si O O Si Si O Si O Si O O Si Si Si O O O O O Si O O O O O O O O O Si O O O Si O Si O Si O O O Si O Hf Hf Hf O O O O O O O O O O O O Hf Hf Hf O O Hf Hf Hf O Hf Hf O Hf Hf O O O O O Hf O O O Hf Hf O Hf O O O Hf O Hf O O O O O O O O Hf O O O O O O Hf Hf Hf O Hf O O O O O O O Dy Ba O Ba Ba O Ba Ba O O O Dy O Ba", "tags": "11100010111010010101100000010100011110001100100101010010101101101001010122221122211221111112112221212121112211112111221221111222221221212221112211111111111111111", "positions_angstrom": [[8.289, 6.147, 11.586], [8.907, 5.589, 10.116], [6.936, 1.26, 10.217], [1.648, 9.165, 5.836], [3.771, 7.743, 5.458], [7.476, 1.032, 6.099], [9.972, 0.903, 15.627], [8.667, 5.42, 8.512], [6.806, 3.737, 12.655], [9.202, 0.074, 14.541], [4.609, 1.597, 11.346], [5.131, 8.196, 6.245], [4.731, 7.928, 12.264], [7.151, 5.95, 8.392], [3.136, 3.356, 7.401], [9.379, 7.096, 12.311], [9.757, 3.975, 6.49], [5.786, 4.064, 13.812], [4.71, 3.02, 7.373], [2.02, 4.343, 9.524], [2.198, 3.418, 11.96], [0.182, 9.459, 6.452], [2.316, 7.725, 6.154], [6.136, 0.165, 8.121], [9.752, 8.157, 6.114], [8.655, 4.036, 7.678], [6.038, 0.501, 6.561], [3.106, 2.85, 14.258], [9.465, 2.635, 5.684], [2.121, 4.76, 11.091], [4.958, 1.707, 6.435], [1.26, 6.576, 5.735], [10.224, 6.617, 6.3], [3.404, 7.274, 11.633], [4.793, 2.23, 16.098], [5.671, 2.316, 10.391], [8.314, 9.56, 9.578], [5.891, 5.716, 7.403], [1.317, 1.88, 8.703], [0.708, 3.971, 7.207], [6.888, 10.253, 9.519], [3.742, 3.375, 15.656], [0.189, 0.71, 8.862], [9.818, 6.382, 7.871], [6.902, 9.316, 12.85], [0.458, 9.828, 8.028], [9.933, 0.17, 5.736], [6.269, 3.658, 11.094], [9.016, 1.282, 6.452], [3.45, 5.658, 11.46], [6.062, 6.858, 6.229], [0.275, 0.224, 10.358], [9.345, 1.273, 8.073], [4.539, 5.926, 8.295], [3.324, 7.785, 10.05], [2.402, 7.455, 7.764], [6.986, 7.063, 11.269], [9.585, 5.311, 5.562], [1.68, 2.925, 13.425], [0.857, 5.64, 11.454], [4.741, 8.423, 7.816], [5.16, 9.234, 15.678], [6.207, 8.434, 11.716], [5.104, 2.772, 8.918], [4.056, 9.046, 16.778], [5.697, 9.625, 5.739], [1.774, 3.389, 8.272], [2.111, 7.85, 12.422], [5.662, 4.224, 6.803], [7.478, 2.332, 13.058], [3.788, 7.325, 8.571], [5.837, 9.322, 10.388], [3.975, 4.876, 23.523], [7.475, 10.129, 23.541], [5.724, 2.212, 22.426], [7.475, 1.097, 22.148], [4.565, 5.043, 18.788], [9.221, 2.342, 20.237], [5.726, 8.834, 23.91], [3.976, 3.623, 21.938], [7.478, 8.878, 21.956], [9.276, 10.083, 19.795], [2.548, 9.509, 16.263], [5.722, 6.024, 23.955], [5.721, 0.778, 23.962], [5.757, 2.656, 20.255], [9.134, 7.589, 20.29], [3.2, 5.646, 17.468], [4.148, 8.742, 19.788], [9.026, 6.288, 18.511], [5.662, 10.243, 20.127], [3.975, 1.096, 22.141], [0.324, 3.575, 16.237], [0.542, 3.618, 19.814], [3.974, 10.131, 23.538], [0.474, 1.097, 22.142], [0.474, 4.878, 23.528], [7.637, 3.724, 19.82], [3.977, 8.876, 21.954], [5.704, 1.126, 18.714], [7.473, 4.876, 23.526], [9.449, 4.879, 19.94], [2.224, 0.78, 23.959], [0.993, 1.558, 13.063], [2.322, 7.863, 20.306], [3.922, 2.096, 18.564], [2.226, 7.466, 22.435], [9.221, 3.584, 23.901], [2.394, 3.545, 16.67], [0.314, 2.445, 18.159], [3.811, 3.594, 19.819], [0.495, 8.798, 19.843], [9.228, 8.837, 23.911], [7.484, 8.926, 19.671], [2.003, 4.764, 19.02], [7.324, 10.415, 18.166], [7.475, 6.352, 22.143], [9.224, 2.215, 22.43], [-0.244, 7.814, 15.001], [9.226, 7.468, 22.436], [2.226, 6.025, 23.956], [2.127, 2.498, 20.391], [4.25, 10.106, 18.056], [0.223, 7.609, 18.184], [1.508, 10.219, 19.027], [2.226, 3.585, 23.894], [0.47, 3.624, 21.944], [9.226, 0.78, 23.963], [2.225, 2.214, 22.424], [7.474, 3.625, 21.941], [7.351, 5.129, 18.524], [9.224, 6.025, 23.956], [0.476, 6.349, 22.142], [9.985, 10.44, 16.993], [0.475, 8.875, 21.954], [9.081, 1.051, 18.48], [0.474, 10.131, 23.537], [5.725, 7.467, 22.434], [5.723, 3.582, 23.895], [0.961, 8.198, 16.424], [5.727, 7.691, 20.241], [7.428, 2.371, 18.316], [3.976, 6.35, 22.137], [2.225, 8.837, 23.908], [4.314, 4.865, 15.984], [0.786, 4.084, 14.247], [7.784, 7.79, 18.057], [2.231, 1.068, 17.535], [8.96, 0.623, 12.115], [9.178, 2.323, 16.024], [5.42, 0.964, 13.833], [2.509, 0.368, 11.478], [0.989, 1.534, 15.685], [7.732, 8.65, 15.379], [6.954, 3.999, 16.06], [1.933, 6.559, 16.095], [9.769, 5.085, 16.965], [7.987, 4.908, 12.57], [0.636, 6.46, 13.472], [3.881, 7.7, 17.773], [0.011, 7.988, 10.057]]}, "notes_on_the_results": {"known_limit": "Where our DFT code holds a lanthanide's 4f shell in the core, it uses pslibrary's PAW files with an added f projector. That projector was set by agreement with VASP, so a repeat in VASP isn't wholly independent. "}, "run_times": ["melt and quench of 2 cells with the learned potential PET-MAD, 64 runs (161 atoms): 2,192 to 5,043 s each on 4 vCPUs (AMD EPYC, Intel Xeon).", "r²SCAN relaxation in our DFT code, 128 runs (161 atoms): 113 to 1,314 s each on 16 vCPUs (AMD EPYC, Intel Xeon).", "HSE06 single point in our DFT code, 4 runs (161 atoms): 537 to 1,134 s each on 16 vCPUs (AMD EPYC, Intel Xeon)."]}